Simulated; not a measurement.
{"formula": "NaLiTl2F8", "space_group": "P2/m", "property": "band gap", "method": {"name": "HSE06, without phonons or spin–orbit coupling, but for the values that name the coupling", "program": "dft"}, "notes": ["The change that spin–orbit coupling makes to the gap is from HSE06 made self-consistent with it.", "Coordinates of k are in the reciprocal axes of the conventional cell."], "structure": {"cell": {"a": 5.367, "b": 3.754, "c": 7.457, "beta": 94.67}, "sites": [["Na", "1a", 0, 0, 0], ["Li", "1c", 0, 0, 0.5], ["Tl", "2n", 0.4629, 0.5, 0.7449], ["F", "2m", 0.2013, 0, 0.7239], ["F", "2m", 0.3172, 0, 0.2366], ["F", "2n", 0.253, 0.5, 0.4751], ["F", "2n", 0.26, 0.5, 0.9892]], "relaxed_in": "r²SCAN", "starting_structure": "a calculated one from the Alexandria database"}, "values": {"band_gap_eV": 4.07, "gap_type": "indirect", "valence_top_at": "zone-boundary point k = (0.5, 0.5, 0)", "conduction_bottom_at": "Γ", "least_direct_gap_eV": 4.26, "least_direct_gap_at": "Γ", "band_gap_with_spin_orbit_eV": 4.06, "least_direct_gap_with_spin_orbit_eV": 4.2}, "ground_state": {"method": "r²SCAN", "program": "dft", "energy_above_hull_meV_per_atom": 34, "band_gap_eV": 2.82, "band_gap_with_spin_orbit_eV": 2.84, "magnetic_order": "none"}, "notes_on_the_results": {"on_the_method": {"known_error": "In our tests on ten ionic halides to which it gave 4 to 6 eV, HSE06 was 1.1 to 2.6 eV narrower than the measured band gap."}}, "run_times": {"this_property": ["HSE06 single point with band energies, 2 runs (12 atoms): 13 s (30 k-points, bands at 2 k-points) and 24 s (72 k-points, bands at 5 k-points) on 16 vCPUs (Intel Xeon).", "HSE06+SOC single point with band energies (12 atoms, 30 k-points, bands at 2 k-points): 70 s on 16 vCPUs (Intel Xeon).", "Together these used 29 vCPU-minutes."]}}